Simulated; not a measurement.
{"formula": "LiAgNpBr6", "space_group": "P-31c", "property": "band gap", "method": {"name": "HSE06, without phonons or spin–orbit coupling", "program": "dft", "known_error": "We have no test on such magnets, and in our tests on four magnetic dioxides of actinides HSE06 missed the measured gap by 0.3 eV on average."}, "notes": ["The least direct gap is taken within one spin.", "Spin–orbit coupling, which is left out, splits a partly filled f shell, and may change this gap markedly.", "The remaining notes are on the crystal's structure and ground state.", "A partly filled 5f shell has several states in r²SCAN, and a calculation can end in one that is up to 0.1 eV per atom above the lowest, with another gap and another ranking of the magnetic orders.", "The ground state's moments on neptunium are the spins alone, without the orbital moments that spin–orbit coupling brings. The real moments on neptunium, and their order, may be quite different, or they may vanish.", "r²SCAN puts the filled 5f levels of neptunium too high and the empty ones too low, so the real gap may be much wider than r²SCAN's, as it was by 1.5 to 2 eV in our tests of three dioxides.", "r²SCAN+rVV10 can choose the wrong magnetic order, or give one to a crystal that really has none."], "caution": "The crystal's structure or ground state is in some doubt; see the notes after the results.", "structure": {"cell": {"a": 6.857, "c": 12.65}, "sites": [["Li", "2c", "1/3", "2/3", 0.25], ["Ag", "2b", 0, 0, 0], ["Np", "2d", "2/3", "1/3", 0.25], ["Br", "12i", 0.005, 0.3469, 0.1257]], "relaxed_in": "r²SCAN+rVV10", "starting_structure": "a calculated one from the Alexandria database"}, "values": {"band_gap_eV": 2.54, "gap_type": "between opposite spins", "valence_top_at": "M", "conduction_bottom_at": "Γ", "least_direct_gap_eV": 2.61, "least_direct_gap_at": "M", "band_gap_with_spin_orbit_eV": null}, "ground_state": {"method": "r²SCAN+rVV10", "program": "dft", "energy_above_hull_meV_per_atom": 5, "band_gap_eV": 1.39, "band_gap_with_spin_orbit_eV": 1.31, "magnetic_order": "ferromagnetic", "kind_of_order_is_decided_in_this_method": false}, "notes_on_the_results": {"notes": ["The valence top is in the minority spin, and the conduction bottom in the other.", "HSE06 with spin–orbit coupling isn't set up here for magnets. The change that the coupling makes in r²SCAN+rVV10 would leave a gap of 2.46 eV, but what it does to this partly filled shell there needn't hold in HSE06.", "The remaining notes are on the crystal's structure and ground state.", "The magnetic order is undecided, since the lowest states are too close to rank with confidence."]}, "run_times": {"this_property": ["HSE06 single point with band energies (18 atoms, 18 k-points, bands at 4 k-points, spin-polarised): 4.7 min on 16 vCPUs (Intel Xeon).", "HSE06 single point with band energies (18 atoms, 18 k-points, bands at 4 k-points, spin-polarised): 2.0 min on 32 vCPUs (Intel Xeon).", "PBEsol+U single point, 2 runs (18 atoms, 12 k-points, spin-polarised): 16 to 17 s each on 4 vCPUs (Intel Xeon).", "PBEsol+U search for the lowest filling of the orbitals (18 atoms, 12 k-points, spin-polarised, light settings): 3.7 min on 4 vCPUs (Intel Xeon).", "Together these used 2.6 vCPU-hours."]}}